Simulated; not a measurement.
{"formula": "Zr2AuGa3", "space_group": "Fmmm", "property": "Mössbauer parameters", "of": {"nucleus": "197Au"}, "method": {"name": "r²SCAN", "program": "dft", "known_error": "Those of linear gold(I) were 11 to 38% too small, and those of square-planar gold(III) up to 1.9 mm/s off, most of all where the measured one is near zero."}, "notes": ["Spin–orbit coupling is left out, which can move the gradients at and beside Au. In our tests it moved some heavy elements' by next to nothing, and Bi's in Bi₂Se₃ by over half.", "The line was fitted to shifts from −1.47 to +2.45 mm/s, so one outside that range may be further off."], "caution": "The crystal's structure or ground state is in some doubt; see the notes after the results.", "values": {"sites": {"Au": {"isomer_shift_mm_per_s": null, "quadrupole_splitting_mm_per_s": 0.88, "Vzz_1e21_V_per_m2": 8.33, "asymmetry": 0, "Vzz_axis": "along a"}}}, "structure": {"cell": {"a": 6.511, "b": 8.701, "c": 15.145}, "sites": [["Zr", "8f", 0.25, 0.25, 0.25], ["Zr", "8g", 0.2498, 0, 0], ["Au", "8i", 0, 0, 0.333], ["Ga", "8i", 0, 0, 0.1655], ["Ga", "16m", 0, 0.2485, 0.0827]], "relaxed_in": "r²SCAN", "starting_structure": "a calculated one from the Alexandria database"}, "ground_state": {"method": "r²SCAN", "program": "dft", "energy_above_hull_meV_per_atom": 61, "magnetic_order": "none"}, "notes_on_the_results": {"notes": ["The parameters are for atoms at rest. Velocities are for the γ ray of 77.3 keV. The splitting has the sign of eQVzz, for the ground level's tabulated quadrupole moment Q of +547 mb (Stone, IAEA, INDC(NDS)-0833, 2021).", "At Au the isomer shift comes out as +3.55 mm/s.", "By Löwdin's projections in the DFT code, Au's d orbitals hold 9.52 electrons, and dxy + dx²−y² − (dxz + dyz)/2 − dz² is −0.09, with z along the axis of Vzz. These counts move charge from anions to cations, so they compare only between sites with like neighbours, and to about 0.03 electron. A positive imbalance makes Vzz more positive, but uneven p orbitals, which aren't counted, often outweigh it.", "The isomer shift is against a source in Pt, from the density at the nucleus by a straight line that is fitted to the measured shifts of 12 sites. It misses those by nearly a fifth of their range, so the shift isn't given as a value.", "The remaining notes are on the crystal's structure and ground state.", "Another structure of this formula, one built by analogy with a form of Zr₂CuGa₃, in space group Cm, lies 45 meV per atom below the crystal."]}, "run_times": {"this_property": ["r²SCAN single point with electric field gradients (12 atoms, 1,024 k-points): 72 s on 4 vCPUs (Intel Xeon).", "r²SCAN single point with electric field gradients on a coarser k-mesh as a check (12 atoms, 504 k-points): 52 s on 4 vCPUs (Intel Xeon).", "r²SCAN single point (12 atoms, 504 k-points): 18 s on 16 vCPUs (Intel Xeon).", "Together these used 13 vCPU-minutes."]}}